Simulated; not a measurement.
{"formula": "RbCe2Se3", "space_group": "P6_3/mmc", "property": "altermagnetism and spin splitting", "method": {"name": "r²SCAN+rVV10", "program": "dft", "known_error": "Its classing of a given order agreed with a second analysis for all 137 antiferromagnets in our tests, so it is as sure as the calculated order and structure."}, "notes": ["These values belong to the calculated collinear order, which may well not be the real one, and another order would have others.", "The remaining notes are on the crystal's structure and ground state.", "r²SCAN leaves the 4f electron of trivalent Ce at the Fermi level, which can make an insulator a metal. A partly filled 4f shell has several states in r²SCAN, and a calculation can end in one that is up to 0.1 eV per atom above the lowest.", "r²SCAN+rVV10 can give a metal moments that are too large, or that the real one lacks, and can choose the wrong order."], "caution": "The crystal's structure or ground state is in some doubt; see the notes after the results.", "structure": {"cell": {"a": 4.311, "c": 22.936}, "sites": [["Rb", "2b", 0, 0, 0.25], ["Ce", "4f", "1/3", "2/3", 0.0768], ["Se", "2a", 0, 0, 0], ["Se", "4f", "1/3", "2/3", 0.6475]], "relaxed_in": "r²SCAN+rVV10", "starting_structure": "a calculated one from the Alexandria database"}, "values": {"is_altermagnet": false, "largest_spin_moment_within_a_sphere_μB": 1.06}, "ground_state": {"method": "r²SCAN+rVV10", "program": "dft", "energy_above_hull_meV_per_atom": 15, "magnetic_order": "antiferromagnetic", "kind_of_order_is_decided_in_this_method": false}, "notes_on_the_results": {"notes": ["In the calculated order, spins are opposed in 2/3 of the Ce–Ce pairs at 4.31 Å and in none at 6.10 Å. The real crystal's pattern can be another.", "It isn't an altermagnet, since a translation takes one spin's atoms to the other's, which makes the two spins' bands the same at every k-point. None of the orders that were searched is one.", "The remaining notes are on the crystal's structure and ground state.", "The magnetic order is undecided, since the states that were compared may fill their orbitals differently."]}}